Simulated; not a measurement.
{"series": "A molecule breaks one of a surface atom's bonds (the etchant: Cl₂; the proton's relay: none; the surface: Si(111), with one H on each top Si atom; the site: 1; the bond: to *Si (a back bond); the atom's bonds to the solid: 3)", "what_changes": "the atom's end groups", "about": "These values are gathered from the members' own records, and the series may have further members that aren't given here. A pair of members is compared in the methods that have both. The methods disagree on it if two put it in opposite orders, each by more than any stated margin, and it's otherwise too close to tell if one is within that margin. Signs are counted likewise. A percentage is null where the mean size is within the margin. Agreement between methods doesn't show that they're right.", "quantities": [{"quantity": "the adsorption energy, in eV", "methods_and_checks": [{"for": ["Cl"], "about": "Plane-wave PAW DFT on slabs in the DFT code, with no zero-point terms. A learned potential proposed the structures, r²SCAN+rVV10 converged them, and any other method is a single point on those. Where 17 saddles from the same search were set against experiments, mostly for small molecules on silicon and metals, r²SCAN+rVV10's energy from the gas was off by 0.38 eV on average (70% of their mean size), and too low in 16. Against seven measured activation energies of eliminations from silanes, halodisilanes and germanes in the gas, r²SCAN+rVV10 with zero-point terms was off by 0.18 eV on average (8%), and missed our mark on the changes between like reactions (0.28 eV off, or about 100% of their mean size). On those molecules ωB97M-V (7%) and CCSD(T) (5%) met our marks. The highest step of one atom's removal didn't predict the measured activation energies of eight whole etches of Si and SiO₂, and missed our mark. Three of those, all by halogens or their atoms, had a stage for which no path to a stable product was found, and the other five were off by 0.8 eV on average (about 80%). RPBE has no dispersion term, so can put a state that dispersion binds, as it does a large adsorbed molecule, far too high. The methods' agreement is therefore also counted without it. A value “on a cluster” is a hybrid's on the slab, corrected to the named method on a cluster that is cut from it, and so isn't independent of that hybrid's."}, {"for": ["H"], "about": "Plane-wave PAW DFT on slabs in the DFT code, with no zero-point terms. A learned potential proposed the structures, r²SCAN+rVV10 converged them, and any other method is a single point on those. Where 17 saddles from the same search were set against experiments, mostly for small molecules on silicon and metals, r²SCAN+rVV10's energy from the gas was off by 0.38 eV on average (70% of their mean size), and too low in 16. Against seven measured activation energies of eliminations from silanes, halodisilanes and germanes in the gas, r²SCAN+rVV10 with zero-point terms was off by 0.18 eV on average (8%), and missed our mark on the changes between like reactions (0.28 eV off, or about 100% of their mean size). On those molecules ωB97M-V (7%) and CCSD(T) (5%) met our marks. The highest step of one atom's removal didn't predict the measured activation energies of eight whole etches of Si and SiO₂, and missed our mark. Three of those, all by halogens or their atoms, had a stage for which no path to a stable product was found, and the other five were off by 0.8 eV on average (about 80%). RPBE has no dispersion term, so can put a state that dispersion binds, as it does a large adsorbed molecule, far too high. The methods' agreement is therefore also counted without it."}], "members": [{"member": "Cl", "note": "Its own record lists a doubt. In its product one of the etchant's halogens bridges two atoms.", "r²SCAN+rVV10": -0.23, "HSE06-D3(BJ)": -0.25, "rev-vdW-DF2": -0.25, "RPBE": 0.16, "ωB97M-V on a cluster": -0.24}, {"member": "H", "note": "Its own record lists a doubt. A search for the etchant's first reaction there has a record of its own. In its product one of the etchant's halogens bridges two atoms.", "r²SCAN+rVV10": -0.23, "HSE06-D3(BJ)": -0.24, "rev-vdW-DF2": -0.25, "RPBE": 0.14}], "agreement": {"margin": 0.03, "all methods but RPBE and ωB97M-V on a cluster": {"on_each_member's_sign": {"agree": 2, "disagree": 0}, "on_each_pair's_order": {"agree": 0, "disagree": 0, "too_close_to_tell": 1}}, "all methods": {"on_each_member's_sign": {"agree": 0, "disagree": 2}, "on_each_pair's_order": {"agree": 0, "disagree": 0, "too_close_to_tell": 1}}, "HSE06-D3(BJ) against r²SCAN+rVV10": {"on_each_member's_sign": {"agree": 2, "disagree": 0}, "on_each_pair's_order": {"agree": 0, "disagree": 0, "too_close_to_tell": 1}, "mean_difference": -0.015, "mean_absolute_difference_as_percent_of_the_mean_size": 6.5, "mean_absolute_difference_in_changes_between_members_as_percent_of_their_mean_size": null}, "rev-vdW-DF2 against r²SCAN+rVV10": {"on_each_member's_sign": {"agree": 2, "disagree": 0}, "on_each_pair's_order": {"agree": 0, "disagree": 0, "too_close_to_tell": 1}, "mean_difference": -0.02, "mean_absolute_difference_as_percent_of_the_mean_size": 8.7, "mean_absolute_difference_in_changes_between_members_as_percent_of_their_mean_size": null}, "RPBE against r²SCAN+rVV10": {"on_each_member's_sign": {"agree": 0, "disagree": 2}, "on_each_pair's_order": {"agree": 0, "disagree": 0, "too_close_to_tell": 1}, "mean_difference": 0.38, "mean_absolute_difference_as_percent_of_the_mean_size": 165.2, "mean_absolute_difference_in_changes_between_members_as_percent_of_their_mean_size": null}}}]}